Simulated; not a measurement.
{"formula": "Si3N4", "space_group": "Fd-3m", "property": "surface energy and band edges", "of": {"face": "(3 1 1)", "terminations": ["2 N (out of 3 N), with N at 0.12 Å beneath it as cut", "N (out of 3 N), with Si at 0.53 Å beneath it as cut"]}, "method": {"name": "r²SCAN on a slab, with HSE06 for the band edges that are marked so", "program": "dft", "known_error": "We haven't tested such a face's values against measurement."}, "notes": ["The surface stress is rough: in our test on one face of a metal, it went from 0.8 to 1.9 N/m with the mesh and the thickness.", "The cut shares one plane's atoms unevenly between the two sides, and a face that ends in a whole plane can have very different values.", "The cut breaks 22.2 Si–N (1.77 to 1.88 Å) bonds per nm², for the two new faces together.", "The slab's two sides differ, so its energy and stress are their means, and any pair of numbers is in the order of the terminations.", "The slab is bare and stoichiometric. A learned potential (PET-OMat) chose its cut and starting positions, from which r²SCAN relaxed it, with its middle held. A reconstruction may have been missed.", "The remaining notes are on the crystal's structure and ground state.", "The gap in r²SCAN is typically 20 to 30% too narrow, by our tests."], "caution": "Some of these results are doubtful; see the notes after them.", "structure": {"origin_choice": 2, "cell": {"a": 7.73}, "sites": [["Si", "8a", 0.125, 0.125, 0.125], ["Si", "16d", 0.5, 0.5, 0.5], ["N", "32e", 0.2574, 0.2574, 0.2574]], "relaxed_in": "r²SCAN", "starting_structure": "a calculated one from the Open Quantum Materials Database", "slab": {"atoms": 112, "thickness_A": 18.6, "surface_cell": {"a": 5.47, "b": 9.47, "gamma": 106.8}}}, "values": {"mean_surface_energy_J_per_m2": 3.26, "ionisation_energy_eV": null, "electron_affinity_eV": null, "mean_tensile_surface_stress_averaged_over_directions_N_per_m": 0.7, "outer_atoms_move_out_from_slab_middle_A": [{"N": {"least": -0.02, "greatest": 0.15}}, {"N": 0.16}]}, "measured": ["Measured on Si3N4 (phase not stated): mean surface energy 1.8 J/m² (powder, clean, not oxidised).", "Measured on Si3N4 (phase not stated): mean surface energy 1.8 J/m² (clean powder surface)."], "ground_state": {"method": "r²SCAN", "program": "dft", "energy_above_hull_meV_per_atom": 161, "magnetic_order": "none"}, "notes_on_the_results": {"notes": ["Once relaxed, the slab seems to have an electric field inside, which tilts its levels from one face to the other. So its levels are unreliable, and aren't given as values.", "The slab has no gap, because its faces have states of their own or charge passes between them. Moments or a larger reconstruction could open a gap and lower the energy.", "Another cut of this face, which the learned potential puts about as low or lower, wasn't calculated to the end or failed a check.", "The remaining notes are on the crystal's structure and ground state.", "The crystal lies 161 meV per atom above another structure of this formula, a measured one (COD 2102550) in space group P6_3/m."]}, "run_times": {"this_property": ["The learned potential PET-OMat, first guess at the structure, which DFT may not use (14 atoms): 9 s on 4 vCPUs (AMD EPYC).", "The learned potential PET-OMat, screening and relaxations of candidate slabs, 3 runs (at most 128 atoms): from 2.2 min (1 face) to 4.9 min (8 faces) on 16 vCPUs (AMD EPYC), summing to 9.5 min.", "r²SCAN single point, 17 runs: from 13 s (70 atoms, 16 k-points, cell with vacuum) to 3.5 min (112 atoms, 60 k-points, cell with vacuum) on 16 vCPUs (AMD EPYC), summing to 21 min.", "r²SCAN single point, 5 runs (14 atoms): from 6 s (96 k-points) to 48 s (1,700 k-points) on 4 vCPUs (AMD EPYC), summing to 2.0 min.", "r²SCAN single point, 4 runs: from 5 s (14 atoms, 112 k-points) to 2.0 min (14 atoms, 1,680 k-points) on 4 vCPUs, summing to 3.3 min.", "r²SCAN relaxation in a fixed cell, 7 runs (cell with vacuum): from 25 s (84 atoms, 6 k-points, 7 steps) to 2.6 min (112 atoms, 28 k-points, 6 steps) on 16 vCPUs (AMD EPYC), summing to 7.8 min.", "HSE06 single point with band energies (14 atoms, 4×4×4 k-mesh, bands at 1 k-point): 16 s on 16 vCPUs (Intel Xeon).", "r²SCAN single point with band energies (14 atoms, 4×4×4 k-mesh, bands at 1 k-point): 4 s on 4 vCPUs (AMD EPYC).", "r²SCAN single point with band energies (140 atoms, 16 k-points, bands at 16 k-points, cell with vacuum): 90 s on 16 vCPUs (AMD EPYC).", "HSE06 single point, 3 runs (cell with vacuum): from 2.1 min (84 atoms, 9 k-points) to 2.9 min (84 atoms, 12 k-points) on 16 vCPUs (AMD EPYC), summing to 7.3 min.", "r²SCAN relaxation in a fixed cell (84 atoms, 9 k-points, cell with vacuum, 11 steps): 35 s on 16 vCPUs (AMD EPYC).", "Together these used 13 vCPU-hours.", "These runs were for 6 cuts of its faces together."]}}